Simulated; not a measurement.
{"formula": "Hf2TiPt4Sb4", "space_group": "I-42m", "property": "Raman spectrum", "method": {"name": "harmonic modes at Γ, from force constants, Born charges and Raman tensors by perturbation theory in r²SCAN, with Placzek's formula for a powder's areas at 532 nm and 300 K, off resonance", "program": "The DFT code, with our own scripts for the modes, their symmetries and their areas", "known_error": "In our tests on 40 insulators, half of 110 measured Raman lines were met within 1.4%, and nine in ten within 7%; the line of largest area was the one that is measured strongest in 8 of 10 crystals (whose spectra we took from memory), and no efficiency was set against a measured one."}, "notes": ["Strongest means of largest area. Widths aren't calculated, and a narrow line may stand taller.", "Only a few kinds of bond are examined in naming a mode's motion, so it may also stretch others.", "Polar modes are given at their transverse frequencies, with only the Raman area that is scattered within about 15 cm⁻¹ of those. Their longitudinal and oblique waves scatter at other frequencies, and are left out of the lines, the total and the shares.", "Stability away from Γ wasn't calculated.", "The values leave out spin–orbit coupling."], "caution": "Some of these results are doubtful; see the notes after them.", "values": {"lines_allowed_by_symmetry": 19, "strongest_line_cm-1": 170, "strongest_line_percent_of_area": 21, "strongest_line_efficiency_1e-9_per_cm_per_sr": 1400, "total_efficiency_1e-9_per_cm_per_sr": 6700, "lines": [{"frequency_cm-1": 91, "symmetry": "E", "area_percent_of_strongest": 19, "kinetic_energy_and_motion": "Pt 64%, Sb 22%"}, {"frequency_cm-1": 96, "symmetry": "E", "area_percent_of_strongest": 33, "kinetic_energy_and_motion": "Pt 76%, Sb 23%"}, {"frequency_cm-1": 100, "symmetry": "A1", "area_percent_of_strongest": 41, "kinetic_energy_and_motion": "Pt 52%, Sb 48%"}, {"frequency_cm-1": 106, "symmetry": "B1", "area_percent_of_strongest": 6, "kinetic_energy_and_motion": "Pt 73%, Hf 27%"}, {"frequency_cm-1": 109, "symmetry": "B2", "area_percent_of_strongest": 9, "kinetic_energy_and_motion": "Pt 45%, Sb 38%, Hf 17%"}, {"frequency_cm-1": 115, "symmetry": "E", "area_percent_of_strongest": 1, "kinetic_energy_and_motion": "Sb 44%, Hf 42%"}, {"frequency_cm-1": 126, "symmetry": "E", "area_percent_of_strongest": 13, "kinetic_energy_and_motion": "Sb 51%, Hf 37%"}, {"frequency_cm-1": 129, "symmetry": "B2", "area_percent_of_strongest": 27, "kinetic_energy_and_motion": "Pt 55%, Hf 25%, Sb 18%"}, {"frequency_cm-1": 135, "symmetry": "A1", "area_percent_of_strongest": 1, "kinetic_energy_and_motion": "Pt 99%"}, {"frequency_cm-1": 141, "symmetry": "E", "area_percent_of_strongest": 8, "kinetic_energy_and_motion": "Sb 61%, Hf 23%; stretches Pt–Sb"}, {"frequency_cm-1": 158, "symmetry": "B1", "area_percent_of_strongest": 15, "kinetic_energy_and_motion": "Hf 73%, Pt 27%"}, {"frequency_cm-1": 160, "symmetry": "A1", "area_percent_of_strongest": 45, "kinetic_energy_and_motion": "Sb 51%, Pt 49%; stretches Pt–Sb"}, {"frequency_cm-1": 169, "symmetry": "B2", "area_percent_of_strongest": 58, "kinetic_energy_and_motion": "Pt 48%, Sb 47%; stretches Pt–Sb"}, {"frequency_cm-1": 170, "symmetry": "E", "area_percent_of_strongest": 100, "kinetic_energy_and_motion": "Sb 47%, Pt 46%; stretches Pt–Sb"}, {"frequency_cm-1": 184, "symmetry": "E", "area_percent_of_strongest": 19, "kinetic_energy_and_motion": "Sb 53%, Hf 27%, Pt 18%; stretches Pt–Sb"}, {"frequency_cm-1": 190, "symmetry": "B2", "area_percent_of_strongest": 26, "kinetic_energy_and_motion": "Sb 61%, Hf 31%"}, {"frequency_cm-1": 203, "symmetry": "E", "area_percent_of_strongest": 4, "kinetic_energy_and_motion": "Sb 61%, Hf 27%; stretches Pt–Sb"}, {"frequency_cm-1": 251, "symmetry": "B2", "area_percent_of_strongest": 16, "kinetic_energy_and_motion": "Ti 89%"}, {"frequency_cm-1": 256, "symmetry": "E", "area_percent_of_strongest": 42, "kinetic_energy_and_motion": "Ti 86%"}], "optical_modes_by_where_symmetry_allows_them": {"Raman": "3A1 + 2B1", "Raman and infrared": "5B2 + 9E", "neither Raman nor infrared": "2A2"}, "mean_electronic_permittivity": 16.41}, "structure": {"cell": {"a": 6.305, "c": 12.387}, "sites": [["Hf", "4d", 0, 0.5, 0.25], ["Ti", "2a", 0, 0, 0], ["Pt", "8i", 0.2299, 0.2299, 0.1284], ["Sb", "4c", 0, 0.5, 0], ["Sb", "4e", 0, 0, 0.2685]], "relaxed_in": "r²SCAN", "starting_structure": "a calculated one from the Open Quantum Materials Database"}, "ground_state": {"method": "r²SCAN", "program": "dft", "energy_above_hull_meV_per_atom": 4, "magnetic_order": "none"}, "notes_on_the_results": {"notes": ["A spectrum might not resolve the strongest and the line at 168.6 cm⁻¹. As one line, they would have an efficiency of 2190 × 10⁻⁹ per cm and steradian, but only vibrations that symmetry makes equal count as one line here.", "For the three strongest lines, the sites with at least 15% of the kinetic energy are: Pt (46%), Sb1 (32%) and Sb2 (15%) in the E line at 170 cm⁻¹; Pt (48%), Sb2 (28%) and Sb1 (19%) in the B2 line at 169 cm⁻¹; Sb2 (51%) and Pt (49%) in the A1 line at 160 cm⁻¹. An element's sites are numbered in the structure's order.", "With a least direct gap of only 1.29 eV in r²SCAN, the Raman strengths are rough, and in our test a gap of 1.2 eV gave ZnO the wrong strongest line. They grow fast as a gap narrows, so any error in the gap shows in them, and a laser of 2.33 eV that is near the real gap, or above it, gives other strengths, by resonance.", "The remaining notes are on the crystal's structure and ground state.", "Without spin–orbit coupling, a narrow gap in r²SCAN of a compound of Sb, Te, Hg or Tl can be too wide as well as too narrow."]}, "run_times": {"this_property": ["r²SCAN DFPT Γ-point phonons, permittivity and Born charges with their ground state (11 atoms, 5×5×5 k-mesh, further k-points of its own for the field's response): 95 s on 16 vCPUs (AMD EPYC).", "r²SCAN DFPT Raman tensors and χ⁽²⁾ with their ground state (11 atoms, 4×4×4 k-mesh, 6×6×6 k-mesh for the density and further k-points of its own for the field's response): 15 min on 16 vCPUs (Intel Xeon).", "Together these used 4.5 vCPU-hours."]}}